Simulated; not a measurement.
{"formula": "V6Mo5Ru", "space_group": "Immm", "property": "electric field gradients and quadrupole couplings", "method": {"name": "r²SCAN", "program": "dft", "known_error": "In our tests on 74 crystals, 83 quadrupole couplings of various elements lay typically 10% from the measured ones, and within 25% four times in five, though small ones can be far off."}, "notes": ["The gradients are for atoms at rest. Vzz is the tensor's principal value of largest size. A coupling is the size of eQVzz/h, for the isotope's tabulated quadrupole moment Q (Stone, IAEA, INDC(NDS)-0833, 2021). A site's number counts its element's sites in the structure's order."], "caution": "Some of these results are doubtful; see the notes after them.", "values": {"sites": {"V1": {"Vzz_1e21_V_per_m2": -0.24, "asymmetry": 0.84, "Vzz_axis": "along c", "isotope": "51V", "quadrupole_coupling_size_MHz": 0.298, "highest_NQR_line_MHz": 0.059}, "V2": {"Vzz_1e21_V_per_m2": 0.16, "asymmetry": 0.18, "Vzz_axis": "along its bonds to Mo and Ru", "isotope": "51V", "quadrupole_coupling_size_MHz": 0.197, "highest_NQR_line_MHz": 0.042}, "Mo1": {"Vzz_1e21_V_per_m2": 4.37, "asymmetry": 0.18, "isotope": "95Mo", "quadrupole_coupling_size_MHz": 2.32, "highest_NQR_line_MHz": 0.693}, "Mo2": {"Vzz_1e21_V_per_m2": -0.28, "asymmetry": 0.45, "isotope": "95Mo", "quadrupole_coupling_size_MHz": 0.15, "highest_NQR_line_MHz": 0.043}, "Mo3": {"Vzz_1e21_V_per_m2": -2.2, "asymmetry": 0.11, "isotope": "95Mo", "quadrupole_coupling_size_MHz": 1.17, "highest_NQR_line_MHz": 0.351}, "Ru": {"Vzz_1e21_V_per_m2": null}}}, "structure": {"cell": {"a": 4.308, "b": 6.087, "c": 12.912}, "sites": [["V", "4g", 0, 0.2502, 0], ["V", "8l", 0, 0.2498, 0.334], ["Mo", "2b", 0, 0.5, 0.5], ["Mo", "4i", 0, 0, 0.1667], ["Mo", "4j", 0.5, 0, 0.3347], ["Ru", "2c", 0.5, 0.5, 0]], "relaxed_in": "r²SCAN", "starting_structure": "a calculated one from the Alexandria database"}, "ground_state": {"method": "r²SCAN", "program": "dft", "energy_above_hull_meV_per_atom": 0, "magnetic_order": "none"}, "notes_on_the_results": {"notes": ["In 10²¹ V/m², Vzz comes out as −0.07 (asymmetry 0.62) at Ru. That isn't given as a value, since it changes much with the k-points.", "At V1, a coarser mesh of k-points changes the gradient by 6%.", "At V2, a coarser mesh of k-points changes the gradient by 15%.", "By Löwdin's projections, V1's d orbitals hold 3.89 electrons, and dxy + dx²−y² − (dxz + dyz)/2 − dz² is −0.09, with z along the axis of Vzz; V2's d orbitals hold 3.90 electrons, and dxy + dx²−y² − (dxz + dyz)/2 − dz² is +0.08, with z along the axis of Vzz. These counts move charge from anions to cations, so they compare only between sites with like neighbours, and to about 0.03 electron. A positive imbalance makes Vzz more positive, but uneven p orbitals, which aren't counted, often outweigh it.", "At Mo1, Mo2 and Mo3, a coarser mesh of k-points may change the gradient by up to a quarter, or by 0.04 × 10²¹ V/m² where it is small.", "Where the asymmetry is near 1, Vzz's sign and axis say little."]}, "run_times": {"this_property": ["r²SCAN single point with electric field gradients, 2 runs (12 atoms): 6 s (540 k-points) and 17 s (1,125 k-points) on 16 vCPUs (AMD EPYC).", "r²SCAN single point (12 atoms, 540 k-points): 14 s on 16 vCPUs (AMD EPYC).", "Together these used 9.9 vCPU-minutes."]}}